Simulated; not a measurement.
{"material": "amorphous SiO₂/largely crystalline HfO₂ with an oxide layer of 50% Al and 50% Ca", "family": "dipole layers between amorphous silica and largely crystalline hafnia", "design": {"dopant": "Ca", "codopant": "Al", "share": 50}, "added_cations_1e14_per_cm2": {"Al": 3.63, "Ca": 3.63}, "method": "Learned potentials made this structure. NEP89 quenched the two films, and PET-MAD relaxed them, and then, with every mass set to 25 u, melted the middle of the stack at 5000 K, held it at 3200 K for 4.5 ps, cooled it to 1400 K in 9 ps and then to 100 K, and relaxed it. r²SCAN at 500 eV (PAW, Γ point, dipole correction) then relaxed it for up to 12 steps, towards 0.12 eV/Å. Atoms tagged 0 stayed where the potentials put them, and those tagged 2 moved as one body. The undoped stacks' and crystalline oxides' values were calculated beforehand in the DFT code, with the same PAW files. A threshold shift is the vacuum step of a blank, which is the same stack with a layer of HfO₂, less this stack's.", "check_against_measurements": "This method missed its check: for six elements, differences between mean shifts were 0.32 V off, where 0.25 was allowed and predicting no change gives 0.44. That supports a large change's direction, and not its size. The other quantities are unchecked. Measured with Al alone, in other stacks: +40 mV for each 10¹⁴/cm² (Suarez-Segovia et al., IEEE Electron Device Letters), and +0.12 V for 0.56 nm of its oxide (Zheng et al., IEEE Transactions on Electron Devices, 2022). No measured shift was compared for Ca.", "limits": "There is no silicon channel, gate metal or fixed charge, and the layer was put at the interface by hand. The potentials have no explicit long-range electrostatics. PET-MAD's energies favour large dipoles more than r²SCAN's do, so it probably exaggerates differences between layers. The slab's free faces can set its gap. The melt's height is fixed by an assumed volume for each oxide, which the added thickness mostly repeats.", "note": "This is one small glass. Its step scatters from glass to glass by 0.6 to 1.2 V, depending on the layer, so only the mean of many is a prediction. A state's shares are as the DFT code divides it among the atoms, and another division would give other shares.", "zero_of_the_shifts": "The blank only adds HfO₂ to HfO₂, which should shift nothing, yet its vacuum step lies 0.26 ± 0.05 V from that of the stack with no layer, for an unknown cause. So the zero of these shifts is unsure by about that much, and those from the blank were mostly more negative than the measured ones.", "threshold_shift_of_all_cells_V": {"mean": -0.407, "standard_error": 0.08, "cells": 128, "mean_from_the_stack_with_no_layer": -0.143}, "r2SCAN": {"vacuum_step_hafnia_less_silica_eV": -0.38, "slab_gap_eV": 4.227, "highest_filled_state_shares": {"O": 0.95, "Si": 0.0, "Hf": 0.05, "Al": 0.0, "Ca": 0.0}, "lowest_empty_state_shares": {"O": 0.62, "Si": 0.15, "Hf": 0.11, "Al": 0.03, "Ca": 0.1}, "threshold_shift_V": -1.238, "largest_force_left_eV_per_angstrom": 0.11, "dopants": {"Al": {"effective_coordination_number": 4.1, "oxygen_bond_angstrom": 1.79, "share_of_its_oxygens_on_Si": 0.44, "share_of_its_oxygens_on_Hf": 0.56}, "Ca": {"effective_coordination_number": 4.57, "oxygen_bond_angstrom": 2.346, "share_of_its_oxygens_on_Si": 0.6, "share_of_its_oxygens_on_Hf": 0.45}}, "Si_O_Si_bridges": 39, "oxygens_on_one_Si": 18, "O_O_bonds": 0}, "structure_from_the_learned_potentials": {"cell_angstrom": [10.5, 10.5, 29.0], "elements": "O O O O O O Si Si O Si Si O Si Si O O O Si O O O O O Si O Si O O O O O O Si O O Si Si Si O Si O O O O Si O O O Si O O Si Si Si O Si O O O Si O Si O O O Si O O O Si O O O Hf O Hf O O Hf O O O O O Hf Hf O O O O O O Hf O Hf O O O O Hf O O O O O O Hf Hf Hf Hf O O Hf O O O Hf Hf O O O Hf O O O Hf Hf Hf O Hf O O O Hf Hf O O Hf O O O O O Hf Al O O Al O O O Al O O O Ca Ca Ca O Ca O Al", "tags": "010010110101110000001111100001100101110110010101000011100010001111111111211221122212122212112112111122211112121122222122212122222121121112112111111111111111111111", "positions_angstrom": [[6.141, 8.973, 7.543], [10.182, 2.787, 12.235], [9.391, 1.949, 9.303], [10.166, 5.298, 6.497], [1.04, 7.683, 10.02], [6.963, 2.756, 8.656], [8.329, 3.214, 9.428], [8.098, 0.451, 12.877], [1.742, 6.793, 5.725], [5.023, 8.604, 10.365], [8.683, 5.002, 7.103], [8.705, 0.304, 11.349], [8.685, 3.29, 12.433], [7.845, 9.942, 16.979], [5.403, 3.307, 6.698], [3.148, 7.397, 7.902], [1.824, 9.548, 8.226], [3.17, 6.574, 6.498], [3.683, 3.306, 8.676], [4.172, 9.455, 9.293], [4.696, 9.401, 11.69], [7.97, 2.041, 13.272], [9.073, 7.6, 10.835], [3.169, 3.938, 10.134], [4.517, 7.043, 10.47], [0.199, 6.823, 6.248], [8.494, 9.266, 6.819], [4.538, 7.1, 5.769], [6.724, 8.22, 5.248], [2.481, 2.925, 11.124], [4.724, 2.89, 13.806], [7.877, 6.436, 6.882], [0.592, 8.653, 8.813], [2.351, 5.37, 10.108], [10.077, 9.801, 9.297], [9.001, 0.43, 9.753], [9.818, 9.01, 14.759], [5.116, 9.749, 13.181], [7.638, 0.006, 9.058], [7.541, 7.414, 11.061], [6.638, 10.364, 13.211], [3.407, 5.007, 6.749], [8.854, 4.558, 8.677], [0.372, 5.569, 11.826], [5.357, 8.448, 6.186], [8.512, 4.672, 13.296], [4.016, 9.436, 6.528], [4.002, 0.35, 13.55], [8.147, 7.855, 6.037], [7.968, 3.675, 6.418], [6.979, 1.038, 6.71], [7.304, 10.127, 7.531], [3.663, 1.737, 14.308], [5.416, 5.736, 10.144], [7.303, 0.939, 16.629], [4.506, 4.257, 7.665], [0.11, 7.644, 7.65], [5.345, 5.358, 8.578], [6.659, 8.965, 17.43], [3.329, 9.028, 7.977], [9.567, 7.525, 5.27], [6.842, 2.643, 7.046], [7.959, 3.407, 10.984], [9.298, 10.084, 13.591], [2.896, 4.963, 12.983], [6.482, 1.952, 17.677], [4.664, 4.434, 10.938], [4.964, 8.393, 14.069], [6.917, 5.928, 10.631], [1.542, 6.478, 11.065], [0.709, 9.59, 15.311], [2.136, 2.3, 14.074], [10.369, 3.607, 23.75], [3.631, 2.384, 17.574], [10.202, 7.84, 20.159], [10.367, 10.297, 22.225], [5.117, 9.179, 21.937], [5.575, 3.039, 16.894], [5.069, 9.573, 19.266], [5.116, 6.457, 21.738], [5.118, 3.928, 21.928], [6.865, 3.608, 23.747], [10.396, 4.98, 20.093], [8.617, 9.182, 21.932], [1.555, 4.482, 18.962], [6.867, 5.046, 22.218], [10.37, 6.413, 23.69], [10.365, 1.164, 23.702], [1.919, 6.496, 18.456], [1.616, 9.178, 21.933], [2.587, 3.98, 17.123], [9.966, 7.566, 13.971], [1.616, 7.705, 23.322], [3.789, 7.818, 19.554], [8.741, 4.805, 18.751], [8.618, 3.932, 21.936], [7.547, 4.938, 17.133], [4.053, 9.259, 17.548], [6.856, 5.08, 19.994], [6.879, 6.861, 17.19], [5.125, 1.206, 21.741], [8.617, 6.46, 21.735], [3.364, 8.853, 23.752], [7.083, 10.236, 20.111], [2.007, 7.505, 12.218], [1.503, 9.343, 18.441], [5.121, 6.099, 19.732], [1.617, 2.458, 23.326], [8.382, 8.438, 19.747], [5.116, 7.706, 23.325], [6.372, 7.811, 19.659], [1.863, 1.173, 17.468], [10.369, 5.044, 22.219], [3.368, 6.411, 23.694], [1.622, 6.455, 21.736], [10.365, 8.855, 23.749], [3.367, 10.292, 22.224], [2.287, 9.793, 16.621], [6.866, 6.414, 23.693], [6.867, 8.856, 23.75], [8.618, 1.212, 21.741], [1.547, 0.901, 19.5], [1.619, 3.925, 21.932], [4.933, 6.394, 17.637], [3.368, 3.605, 23.749], [3.368, 5.043, 22.219], [8.616, 7.71, 23.32], [5.119, 2.46, 23.323], [3.37, 1.163, 23.693], [8.837, 1.186, 19.667], [1.613, 1.205, 21.744], [8.537, 6.878, 18.42], [8.838, 10.052, 18.277], [6.867, 10.298, 22.226], [1.399, 3.645, 12.751], [10.341, 10.404, 20.225], [3.418, 5.081, 20.081], [8.618, 2.459, 23.327], [3.677, 1.214, 15.849], [7.026, 6.717, 15.29], [6.872, 1.165, 23.701], [10.432, 2.243, 19.317], [3.346, 10.388, 20.114], [1.577, 7.867, 19.873], [4.48, 4.351, 12.837], [0.505, 4.731, 14.31], [2.628, 7.803, 16.145], [9.95, 5.818, 13.413], [6.613, 8.453, 10.179], [7.195, 7.645, 12.608], [7.679, 2.56, 18.64], [3.429, 7.422, 17.677], [5.301, 1.116, 18.454], [2.639, 2.652, 19.355], [10.374, 4.381, 17.654], [6.735, 4.252, 15.128], [10.487, 8.801, 11.871], [0.795, 3.285, 15.986], [8.628, 9.108, 15.842], [2.941, 6.931, 14.124], [5.43, 5.545, 13.613], [6.178, 7.104, 13.85]]}, "structure_after_r2SCAN": {"cell_angstrom": [10.5, 10.5, 29.0], "elements": "O O O O O O Si Si O Si Si O Si Si O O O Si O O O O O Si O Si O O O O O O Si O O Si Si Si O Si O O O O Si O O O Si O O Si Si Si O Si O O O Si O Si O O O Si O O O Si O O O Hf O Hf O O Hf O O O O O Hf Hf O O O O O O Hf O Hf O O O O Hf O O O O O O Hf Hf Hf Hf O O Hf O O O Hf Hf O O O Hf O O O Hf Hf Hf O Hf O O O Hf Hf O O Hf O O O O O Hf Al O O Al O O O Al O O O Ca Ca Ca O Ca O Al", "tags": "010010110101110000001111100001100101110110010101000011100010001111111111211221122212122212112112111122211112121122222122212122222121121112112111111111111111111111", "positions_angstrom": [[6.141, 8.973, 7.543], [10.258, 2.821, 12.201], [9.391, 1.949, 9.303], [10.166, 5.298, 6.497], [1.068, 7.686, 10.013], [6.963, 2.756, 8.656], [8.331, 3.212, 9.44], [8.222, 0.414, 12.919], [1.742, 6.793, 5.725], [5.014, 8.635, 10.415], [8.683, 5.002, 7.103], [8.809, 0.272, 11.379], [8.749, 3.274, 12.446], [8.063, 9.746, 17.137], [5.403, 3.307, 6.698], [3.148, 7.397, 7.902], [1.824, 9.548, 8.226], [3.17, 6.574, 6.498], [3.683, 3.306, 8.676], [4.172, 9.455, 9.293], [4.66, 9.392, 11.763], [8.1, 2.0, 13.295], [9.084, 7.664, 10.87], [3.211, 3.947, 10.141], [4.533, 7.067, 10.455], [0.199, 6.823, 6.248], [8.494, 9.266, 6.819], [4.538, 7.1, 5.769], [6.724, 8.22, 5.248], [2.529, 2.918, 11.114], [4.884, 2.974, 13.746], [7.877, 6.436, 6.882], [0.592, 8.653, 8.813], [2.396, 5.375, 10.103], [10.077, 9.801, 9.297], [9.008, 0.423, 9.768], [9.926, 8.9, 14.805], [5.208, 9.769, 13.222], [7.638, 0.006, 9.058], [7.562, 7.444, 11.144], [6.752, 10.321, 13.171], [3.407, 5.007, 6.749], [8.854, 4.558, 8.677], [0.425, 5.572, 11.814], [5.357, 8.448, 6.186], [8.573, 4.654, 13.3], [4.016, 9.436, 6.528], [4.157, 0.417, 13.614], [8.147, 7.855, 6.037], [7.968, 3.675, 6.418], [6.979, 1.038, 6.71], [7.304, 10.127, 7.531], [3.838, 1.839, 14.308], [5.444, 5.769, 10.134], [7.559, 0.752, 16.785], [4.506, 4.257, 7.665], [0.11, 7.644, 7.65], [5.345, 5.358, 8.578], [6.866, 8.784, 17.603], [3.329, 9.028, 7.977], [9.567, 7.525, 5.27], [6.842, 2.643, 7.046], [7.981, 3.388, 11.003], [9.416, 10.056, 13.684], [2.971, 4.981, 12.939], [6.76, 1.688, 17.911], [4.713, 4.464, 10.93], [5.083, 8.444, 14.158], [6.939, 5.977, 10.63], [1.588, 6.484, 11.061], [0.86, 9.301, 15.415], [2.292, 2.353, 14.062], [10.645, 3.193, 23.972], [3.926, 2.053, 17.768], [10.467, 7.454, 20.468], [10.643, 9.883, 22.446], [5.394, 8.765, 22.159], [5.861, 2.848, 17.25], [5.328, 9.179, 19.373], [5.393, 6.043, 21.96], [5.394, 3.513, 22.15], [7.141, 3.194, 23.969], [10.624, 4.627, 20.318], [8.893, 8.768, 22.154], [1.764, 3.954, 19.245], [7.143, 4.632, 22.44], [10.646, 5.999, 23.912], [10.641, 0.75, 23.923], [2.144, 6.024, 18.68], [1.892, 8.763, 22.155], [2.794, 3.644, 17.44], [10.008, 7.507, 13.944], [1.892, 7.291, 23.543], [4.03, 7.398, 19.757], [8.988, 4.596, 18.932], [8.894, 3.518, 22.158], [7.802, 4.765, 17.278], [4.201, 8.782, 17.716], [7.139, 4.733, 20.184], [7.081, 6.651, 17.448], [5.401, 0.792, 21.962], [8.893, 6.046, 21.957], [3.64, 8.439, 23.974], [7.393, 9.862, 20.324], [2.074, 7.505, 12.21], [1.644, 8.819, 18.718], [5.369, 5.711, 19.947], [1.893, 2.044, 23.548], [8.742, 8.185, 19.93], [5.393, 7.292, 23.546], [6.636, 7.444, 19.706], [2.431, 0.581, 17.709], [10.645, 4.63, 22.44], [3.644, 5.997, 23.916], [1.898, 6.04, 21.958], [10.642, 8.44, 23.97], [3.643, 9.877, 22.445], [2.303, 9.192, 16.934], [7.142, 6.0, 23.914], [7.144, 8.441, 23.972], [8.894, 0.798, 21.962], [1.879, 0.461, 19.732], [1.895, 3.511, 22.154], [5.176, 5.982, 17.837], [3.644, 3.191, 23.971], [3.644, 4.629, 22.441], [8.892, 7.296, 23.542], [5.395, 2.046, 23.544], [3.646, 0.749, 23.915], [9.152, 0.889, 19.897], [1.889, 0.791, 21.965], [8.839, 6.657, 18.584], [9.098, 9.817, 18.404], [7.144, 9.884, 22.447], [1.483, 3.647, 12.749], [10.555, 10.004, 20.415], [3.678, 4.674, 20.312], [8.894, 2.045, 23.549], [3.976, 1.544, 15.856], [7.027, 6.625, 15.506], [7.148, 0.751, 23.923], [10.81, 1.882, 19.548], [3.631, 9.968, 20.316], [1.838, 7.311, 20.147], [4.584, 4.435, 12.833], [0.597, 4.738, 14.3], [2.786, 7.287, 16.331], [10.006, 5.786, 13.399], [6.617, 8.517, 10.309], [7.263, 7.564, 12.714], [7.96, 2.236, 18.891], [3.633, 6.928, 17.873], [5.586, 0.744, 18.589], [2.915, 2.215, 19.592], [10.584, 4.012, 17.88], [6.677, 4.21, 15.357], [10.57, 8.815, 11.888], [1.104, 3.463, 16.04], [8.768, 8.954, 15.92], [3.086, 6.928, 14.108], [5.418, 5.637, 13.717], [6.284, 7.12, 14.029]]}, "run_times": ["melt and quench of 2 cells with the learned potential PET-MAD, 64 runs (162 atoms): 1,917 to 4,628 s each on 4 vCPUs (AMD EPYC, Intel Xeon).", "r²SCAN relaxation, 128 runs (162 atoms): 103 to 1,247 s each on 16 vCPUs (AMD EPYC, Intel Xeon).", "HSE06 single point, 4 runs (162 atoms): 404 to 486 s each on 16 vCPUs (AMD EPYC)."]}